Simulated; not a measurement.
{"formula": "Ba2InNbO6", "space_group": "P4/mmm", "property": "band gap", "method": {"name": "HSE06, without phonons or spin–orbit coupling, but for the values that name the coupling", "program": "dft", "known_error": "In our tests on 31 oxides and halides of Zn, Cd, Ga, In, Ge, Sn or Sb, HSE06's gap was nearly always narrower than the measured one, by 0.55 eV on average."}, "structure": {"cell": {"a": 4.141, "c": 8.43}, "sites": [["Ba", "2g", 0, 0, 0.2321], ["In", "1c", 0.5, 0.5, 0], ["Nb", "1d", 0.5, 0.5, 0.5], ["O", "2e", 0, 0.5, 0.5], ["O", "2f", 0, 0.5, 0], ["O", "2h", 0.5, 0.5, 0.2712]], "relaxed_in": "r²SCAN", "starting_structure": "a calculated one from the Alexandria database"}, "values": {"band_gap_eV": 1.27, "gap_type": "indirect", "valence_top_at": "M", "conduction_bottom_at": "Γ", "least_direct_gap_eV": 2.76, "least_direct_gap_at": "Γ", "band_gap_with_spin_orbit_eV": 1.27}, "ground_state": {"method": "r²SCAN", "program": "dft", "energy_above_hull_meV_per_atom": 64, "band_gap_eV": 0.45, "magnetic_order": "none"}, "notes_on_the_results": {"notes": ["Spin–orbit coupling doesn't change the gap in r²SCAN on this structure, and so is taken not to change HSE06's.", "The remaining notes are on the crystal's structure and ground state.", "The crystal lies 64 meV per atom above another structure of this formula, one from the Materials Project in space group Fm-3m."]}, "run_times": {"this_property": ["HSE06 single point (10 atoms, 128 k-points): 18 s on 16 vCPUs (AMD EPYC).", "r²SCAN+SOC single point with band energies (10 atoms, 100 k-points, with a search for the band edges over many further k-points): 11 s on 16 vCPUs (AMD EPYC).", "Together these used 7.7 vCPU-minutes.", "Of these, the runs added for a study of the band edges with spin–orbit coupling (methods run: r²SCAN+SOC) used 2.9 vCPU-minutes.", "A calculation may also rest on runs that weren't added for it."]}}